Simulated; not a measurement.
{"formula": "La8MgAl2", "space_group": "Immm", "property": "orbital make-up of the electronic states", "method": {"name": "r²SCAN, with Löwdin's projections of the states", "program": "our DFT code", "known_error": "In our tests on 61 crystals, our DFT code and VASP agreed within 0.05 eV on a centre and 1 point on a share nine times in ten, but another choice of orbitals often changes a share by 10 to 60% of itself, and typically moves a centre by 0.1 eV, or by 0.3 for an early metal's d and 0.7 for a metal's p."}, "notes": ["Our DFT code projects the states on free atoms' orbitals, made orthogonal by Löwdin's method, and our own script averages over energy, so counts and shares are approximate.", "A shell's centre is the mean energy of the middle 80% of its filled states, over all its element's atoms, and its marks are the means around their 10% and 90% points. Its count includes its share of the bonds, so a formally empty shell has one too.", "Energies are from the Fermi level, and states are counted down to −12 eV, or −17 for La 5d and Al 3p. A shell may have gaps between its marks, so its centre is a mean and needn't be a level. Weight in a distant band can pull a mark far out, and the centre too.", "Densities of states are of both spins, and are converged to about 5%, except beside narrow peaks and in dips. Those at the Fermi level are averaged over about 0.1 eV, so beside a steep edge they take in its tail.", "The rest of the states lies in shells that aren't named, such as most elements' outer s, or in no orbital, as between the atoms. Most metals' empty p shells aren't projected on, so their neighbours' counts and shares take in part of that weight.", "The d shell of La is wide enough to take in part of the neighbours' states, so its weight in the filled states and at the Fermi level can be too high.", "The f shell of La is empty in the free atom, so its count is mixed in from other states, and its weight in the filled states and at the Fermi level depends much on the projection."], "values": {"filled_shells": {"La 5d": {"electrons_per_atom": 2.4, "centre_eV": -1.13, "lower_mark_eV": -3.1, "upper_mark_eV": -0.2}, "La 4f": {"electrons_per_atom": 0.1, "centre_eV": -0.78, "lower_mark_eV": -2.1, "upper_mark_eV": -0.1}, "Al 3p": {"electrons_per_atom": 2.0, "centre_eV": -1.41, "lower_mark_eV": -2.1, "upper_mark_eV": -0.5}}, "states_at_the_fermi_level_per_eV_per_atom": 1.27, "mean_states_per_eV_per_atom_in_ranges_from_the_fermi_level": {"−1.5 to 0 eV": 1.14, "−0.3 to 0 eV": 1.04, "0 to 0.3 eV": 1.26, "0 to 1.5 eV": 1.5}, "shares_at_the_fermi_level_percent": {"La 5d": 74, "La 4f": 8, "Al 3p": 6, "the rest": 11}, "states_at_the_fermi_level_per_eV_per_atom_of_its_element": {"La 5d": 1.3, "La 4f": 0.14, "Al 3p": 0.43}}, "structure": {"cell": {"a": 5.164, "b": 8.971, "c": 15.316}, "sites": [["La", "4g", 0, 0.3358, 0], ["La", "4i", 0, 0, 0.155], ["La", "8l", 0, 0.2176, 0.3449], ["Mg", "2b", 0, 0.5, 0.5], ["Al", "4j", 0.5, 0, 0.3018]], "relaxed_in": "r²SCAN", "starting_structure": "a calculated one from the Alexandria database"}, "ground_state": {"method": "r²SCAN", "program": "our DFT code", "energy_above_hull_meV_per_atom": 66, "magnetic_order": "none"}, "notes_on_the_results": {"notes": ["Within 1.5 eV of the Fermi level the density of states, per eV and atom and averaged over about 0.1 eV, is highest (2.07) at the upper end of that range. Within 1.5 eV of the Fermi level it is lowest (0.88) at −1.05 eV."]}, "run_times": {"this_property": ["Our DFT code, r²SCAN single point with density of states (11 atoms, 7×7×7 k-mesh, 14×14×14 k-mesh for the density of states): 96 s on 16 vCPUs (AMD EPYC)."]}}